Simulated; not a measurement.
{"formula": "TaWIr2", "space_group": "Pmmm", "property": "optical response and colour of a metal", "method": {"name": "r²SCAN", "program": "dft", "known_error": "In our tests on 21 metals, its reflectance near 633 nm missed the measured one by 4 percentage points in the median, but by 19 to 28 in copper, TiN and AuAl₂, and in an earlier test by 38 in VN."}, "notes": ["The spectrum is that of independent particles, without local fields or spin–orbit coupling. The free electrons' damping isn't calculated, but taken as 0.1 eV. The transitions between bands are smeared by 0.1 eV, and their lifetimes, which would smooth peaks and dips, are left out.", "A reflectance is a flat surface's at normal incidence, and the colour is that of its mirror reflection in daylight. They and ε are means over polarisations. The film is free-standing and has that mean ε, and the sunlight is AM1.5G. The sphere is far smaller than the wavelength, and a value for a range is a mean over photon energy.", "The lowest plasmon is taken as the first energy at which ε₁ rises through zero with an ε₂ under 2, or under 5 if that zero is sharp. The strongest peak of energy loss can lie far higher. Over 8 eV ε₁ often grazes zero, so the plasmon can be many eV wide, and another zero could have counted. Its energy hasn't been tested against measurement."], "structure": {"cell": {"a": 2.807, "b": 3.894, "c": 5.612}, "sites": [["Ta", "1a", 0, 0, 0], ["W", "1c", 0, 0, 0.5], ["Ir", "2t", 0.5, 0.5, 0.2557]], "relaxed_in": "r²SCAN", "starting_structure": "a calculated one from the Alexandria database"}, "values": {"unscreened_plasma_energy_of_free_electrons_eV": 7.36, "least_unscreened_plasma_energy_over_polarisations_eV": 7.19, "polarisation_of_plasmon_and_onset": "none, as they are those of the mean ε", "lowest_plasmon_eV": 14.3, "interband_onset_eV": null, "reflectance_percent": {"450 nm": 57, "550 nm": 54, "633 nm": 50, "650 nm": 49}, "permittivity_at_633_nm": {"ε1": 12, "ε2": 22}, "interband_ε2": {"0.5 eV": 20, "0.75 eV": 16, "1 eV": 12, "1.25 eV": 9.4, "1.5 eV": 13, "2 eV": 22, "3 eV": 23, "5 eV": 14}, "colour_CIELAB": {"L*": 78, "a*": -3, "b*": -4, "C*": 4}, "sunlight_absorbed_by_an_opaque_piece_percent": 39, "daylight_through_a_10_nm_film_percent": 16, "width_of_hyperbolic_range_eV": 0.0, "absorption_of_a_small_sphere_in_water_um2_per_um3": {"400 to 700 nm": 8.6, "700 to 1350 nm": 6.7}, "mean_interband_ε2_from_800_to_2500_nm": 13}, "ground_state": {"method": "r²SCAN", "program": "dft", "energy_above_hull_meV_per_atom": 73, "magnetic_order": "none"}, "notes_on_the_results": {"notes": ["The free electrons' plasma energy is 7.36 eV (7.5 along a, 7.2 along b and 7.4 along c). The mean ε₁ first rises through zero at 1.41 eV, but with an ε₂ of 13 that is too damped to count as a plasmon. The lowest zero that is sharp, or has little loss, is the plasmon at 14.30 eV.", "Up to 8 eV, the mean ε₂ of the transitions between bands has a local peak of 30 at 2.5 eV. It is already over 1 at 0.3 eV, the lowest energy that is looked at, so no onset is given. A clear window, in which it stays under 1 just above the plasmon, is looked for only where the plasmon lies under 5 eV.", "At 633 nm, depending on the polarisation, it reflects 52% along a, 44% along b and 53% along c, a contrast of 8 points by the unrounded values.", "Between 0.5 and 5 eV, a small sphere of it in water absorbs with its most prominent peak at 1.35 eV, where its cross-section for each volume is 12 μm² per μm³ and ε is −2.1 + 10i for the polarisation that absorbs most. By 5 eV that cross-section has risen further, to 38. The sphere's plasmon needs ε₁ near −3.5 and a small ε₂.", "From 3.25 eV to 4.86 eV, ε₁ is negative for one polarisation and positive for another, and that is the widest of several such stretches. But to count as hyperbolic it has to be larger in size than ε₂ in both, and no such range is 0.05 eV wide. Within that stretch it comes nearest at 3.88 eV, where ε is −5.5 + 21i along a, 2.4 + 18i along b and −3.4 + 21i along c."]}, "run_times": {"this_property": ["r²SCAN single point with independent-particle optics (4 atoms, 972 k-points, 486-point k-mesh for the optics, 72 bands, k·p interpolation between the k-points): 2.0 min on 4 vCPUs (Intel Xeon)."]}}